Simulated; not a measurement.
{"formula": "ScRhGa3", "space_group": "Pm-3m", "property": "relaxed structure and formation energy", "method": {"name": "r²SCAN", "program": "dft", "known_error": "On alloys and other crystals with few anions or none in our tests, it missed measured formation enthalpies by 0.05 eV per atom and volumes by 1.5% on average. Its competing phases and elements may have used any of our builds. Put on one zero, their energies agreed within 0.13 meV per atom in nine of ten, but about one magnetic run in fifty ended in another state."}, "notes": ["A learned potential took the relaxation's first steps, and DFT finished it. No distortion of lower symmetry was looked for, except any that an order of spins or orbitals brings, so the crystal may be unstable against one.", "The hull is built from a list of measured and predicted phases of these elements, in the same method. Most of those were relaxed by a learned potential and then loosely by DFT, which in a few left the potential's cell as it was.", "In our tests the cohesive energies of 22 transition metals missed by 0.4 eV per atom on average, and a compound carries its elements' errors in proportion.", "The states at the Fermi level are averaged over about 0.1 eV.", "A label such as Ga1 counts that element's sites, in the structure's order.", "The formation energy is relative to hcp Sc (ferromagnetic in r²SCAN, unlike the real metal; the moments lower that metal by about 40 meV per Sc atom), fcc Rh and α-Ga.", "Our list of phases has no other structure of this formula, so none was compared."], "values": {"formation_energy_eV_per_atom": -0.729, "energy_above_hull_meV_per_atom": 18, "cohesive_energy_eV_per_atom": 4.33, "band_gap_eV": 0.0, "states_at_fermi_level_per_eV_per_atom": 0.4, "unenhanced_sommerfeld_coefficient_mJ_per_K2_per_mol_of_atoms": 0.95, "density_g_per_cm3": 7.39, "volume_Å3_per_atom": 16.04, "magnetic_order": "none", "dimensions_of_bonding": 3, "is_polar": false, "nearest_neighbours_Å": {"Rh–Ga": 2.6, "Ga–Ga": 2.7, "Sc–Ga": 2.83}, "neighbours": {"Sc": "10 Ga (8 at 2.83 and 2 at 3.11 Å) and 4 Rh at 3.11 Å", "Rh": "8 Ga at 2.60 Å and 4 Sc at 3.11 Å [cuboctahedron]", "Ga1": "8 Ga at 3.04 Å and 6 Sc at 3.11 Å", "Ga2": "3 Rh at 2.60 Å, 4 Ga (3 at 2.70 and 1 at 3.04 Å) and 3 Sc at 2.83 Å"}, "lowest_mixture_of_other_formulas": [{"formula": "Sc2Rh3Ga9", "space_group": "C2/c", "share_of_atoms": 0.679, "formation_energy_eV_per_atom": -0.7, "structure_is_from": "Alexandria"}, {"formula": "Sc3RhGa5", "space_group": "P-62m", "share_of_atoms": 0.273, "formation_energy_eV_per_atom": -0.812, "structure_is_by_analogy": true}, {"formula": "ScRh2Ga", "space_group": "Fm-3m", "share_of_atoms": 0.049, "formation_energy_eV_per_atom": -1.038, "structure_is_from": "the Materials Project"}], "energy_above_that_mixture_meV_per_atom": 18}, "structure": {"cell": {"a": 6.219}, "sites": [["Sc", "3c", 0, 0.5, 0.5], ["Rh", "3d", 0.5, 0, 0], ["Ga", "1b", 0.5, 0.5, 0.5], ["Ga", "8g", 0.2175, 0.2175, 0.2175]], "relaxed_in": "r²SCAN", "before_relaxation": {"source": "a calculated one, made by putting other elements into a structure from the Materials Project or the Crystallography Open Database and relaxing it with the learned potential PET-OMat", "space_group": "Pm-3m", "cell": {"a": 6.28}, "sites": [["Sc", "3c", 0, 0.5, 0.5], ["Rh", "3d", 0.5, 0, 0], ["Ga", "1b", 0.5, 0.5, 0.5], ["Ga", "8g", 0.2195, 0.2195, 0.2195]]}}, "notes_on_the_results": {"notes": ["The relaxed crystal is itself among the listed phases, one from Alexandria.", "No lower state came from starting with parallel or opposed spins."]}, "run_times": {"relaxation_and_ground_state": ["The learned potential PET-MAD, first guess at the structure, which DFT may not use (15 atoms): 15 s on 4 vCPUs (AMD EPYC).", "r²SCAN single point, 7 runs (15 atoms): from 10 s (128 k-points, light settings) to 25 s (128 k-points, spin-polarised, light settings) on 4 vCPUs (AMD EPYC), summing to 2.0 min.", "r²SCAN single point, 2 runs (30 atoms, spin-polarised, light settings): 12 s (64 k-points) and 15 s (4×4×4 k-mesh) on 16 vCPUs (AMD EPYC).", "r²SCAN relaxation (15 atoms, 256 k-points, 4 steps): 7 s on 16 vCPUs (AMD EPYC).", "r²SCAN single point with band energies (15 atoms, 256 k-points, bands at 44 k-points): 25 s on 4 vCPUs (AMD EPYC).", "Together these used 20 vCPU-minutes."]}}